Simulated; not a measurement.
{"formula": "Ag2PdO2", "space_group": "Immm", "property": "phonon spectrum", "method": {"name": "harmonic phonons by finite displacements in r²SCAN", "program": "The DFT code for the forces and phonopy 4.13 for the interpolation, with our own scripts for the force constants and sums", "known_error": "In our tests of r²SCAN on insulators without moments, the highest optical frequency at Γ, without any longitudinal shift, was typically 1.3% from the measured one (91 crystals) and the entropy at 298 K 1.2% (62), with nine in ten within about 6 and 4%, but one soft polar mode was 30% too low."}, "notes": ["The force constants are from frozen waves at 12 distinct wavevectors, on a superlattice that is at least 10 Å across. The softest waves were calculated again with more k-points.", "The sums over the modes are given whether or not the crystal survives to each temperature, and leave out anharmonicity and thermal expansion.", "An instability between the calculated wavevectors could be missed, as could a weak one to a uniform strain.", "The Debye temperature is that of a Debye spectrum with the same mean frequency, and can lie far from the usual one, which rests on the sound waves.", "The dispersion's lines are in the reciprocal axes of the conventional cell, and run from Γ up to the wave that doubles the primitive cell. A point with * is interpolated, which is least sure for the lowest branches, and can make a real mode imaginary. Without the LO–TO splitting, its longitudinal modes may be too low at ζ = 0, and any interpolated point is less sure.", "Wavevectors q are in the reciprocal axes of the conventional cell.", "The remaining notes are on the crystal's structure and ground state.", "r²SCAN puts Cu's and Ag's filled d levels too high, so such a compound's gap is typically 0.8 to 1.5 eV too narrow, and can close."], "caution": "Some of these results are doubtful; see the notes after them.", "structure": {"cell": {"a": 3.01, "b": 4.554, "c": 9.938}, "sites": [["Ag", "4i", 0, 0, 0.3576], ["Pd", "2a", 0, 0, 0], ["O", "4j", 0.5, 0, 0.1392]], "relaxed_in": "r²SCAN", "starting_structure": "a measured one from the Crystallography Open Database"}, "values": {"has_imaginary_modes": false, "highest_frequency_cm-1": 524, "optical_frequencies_at_gamma_cm-1": [35, 36, 53, 94, 124, 157, 356, 398, 425, 463, 473, 474], "frequencies_at_zone_boundary_cm-1": {"q = (0, 0, 1)": [15, 25, 30, 46, 49, 68, 100, 121, 162, 344, 405, 418, 461, 470, 521], "q = (0, 1/2, 1/2)": [28, 32, 37, 47, 68, 114, 148, 161, 167, 225, 314, 417, 457, 461, 488], "q = (1/2, 0, 1/2)": [44, 57, 86, 94, 97, 113, 133, 174, 267, 346, 381, 414, 428, 471, 484], "q = (1/2, 1/2, 0)": [59, 87, 87, 112, 144, 151, 153, 168, 205, 267, 313, 372, 427, 461, 479]}, "dispersion_cm-1": {"(ζ, 0, 0)": {"ζ = 0": [0, 0, 0, 35, 36, 53, 94, 124, 157, 356, 398, 425, 463, 473, 474], "ζ = 1/4*": [42, 48, 68, 68, 88, 99, 120, 150, 172, 369, 386, 432, 441, 472, 515], "ζ = 1/2": [44, 57, 88, 91, 97, 114, 133, 174, 267, 346, 379, 414, 433, 465, 486], "ζ = 3/4*": [25, 55, 71, 72, 85, 104, 113, 149, 174, 377, 378, 428, 446, 458, 502], "ζ = 1": [15, 25, 30, 46, 49, 68, 100, 121, 162, 344, 405, 418, 461, 470, 521]}, "(0, ζ, 0)": {"ζ = 0": [0, 0, 0, 35, 36, 53, 94, 124, 157, 356, 398, 425, 463, 473, 474], "ζ = 1/4*": [19, 19, 34, 34, 78, 87, 101, 120, 163, 301, 366, 422, 461, 467, 476], "ζ = 1/2": [29, 31, 33, 37, 78, 110, 148, 158, 169, 212, 324, 417, 458, 461, 487], "ζ = 3/4*": [21, 31, 38, 45, 68, 89, 121, 128, 165, 291, 368, 417, 458, 467, 509], "ζ = 1": [15, 25, 30, 46, 49, 68, 100, 121, 162, 344, 405, 418, 461, 470, 521]}, "(0, 0, ζ)": {"ζ = 0": [0, 0, 0, 35, 36, 53, 94, 124, 157, 356, 398, 425, 463, 473, 474], "ζ = 1/4*": [8, 9, 31, 32, 40, 52, 95, 127, 158, 354, 400, 424, 464, 467, 495], "ζ = 1/2": [15, 16, 29, 45, 50, 61, 88, 132, 160, 350, 402, 421, 466, 467, 518], "ζ = 3/4*": [16, 22, 29, 47, 48, 74, 85, 128, 161, 346, 404, 419, 462, 469, 524], "ζ = 1": [15, 25, 30, 46, 49, 68, 100, 121, 162, 344, 405, 418, 461, 470, 521]}}, "density_of_states": {"bin_width_cm-1": 40, "percent_of_modes": [5, 18, 16, 14, 4, 2, 3, 3, 4, 5, 9, 10, 7, 0]}, "mean_frequency_cm-1": 226, "mean_frequency_by_element_cm-1": {"Ag": 95, "Pd": 184, "O": 379}, "debye_temperature_of_the_mean_frequency_K": 434, "widest_gap_cm-1": 0, "zero_point_energy_meV_per_atom": 42.1, "vibrational_free_energy_meV_per_atom": {"50 K": 41, "100 K": 36, "200 K": 17, "298 K": -12, "600 K": -141, "1000 K": -371}, "vibrational_entropy_J_per_K_mol_atoms": {"50 K": 5.4, "100 K": 12.8, "200 K": 24.2, "298 K": 32.4, "600 K": 48.6, "1000 K": 61.1}, "isochoric_heat_capacity_J_per_K_mol_atoms": {"50 K": 8.1, "100 K": 13.4, "200 K": 19.2, "298 K": 21.8, "600 K": 24.1, "1000 K": 24.6}, "isochoric_specific_heat_at_298_K_J_per_g_K": 0.308, "mean_on_site_force_constant_N_per_m": {"Ag": 78, "Pd": 315, "O": 148}, "rms_displacement_along_one_axis_at_298_K_Å": {"Ag": 0.136, "Pd": 0.101, "O": 0.122}, "rms_displacement_along_one_axis_at_0_K_Å": {"Ag": 0.047, "Pd": 0.037, "O": 0.061}, "rms_displacement_by_axis_at_298_K_Å": {"Ag": {"a": 0.167, "b": 0.103, "c": 0.13}, "Pd": {"a": 0.092, "b": 0.087, "c": 0.121}, "O": {"a": 0.111, "b": 0.126, "c": 0.128}}}, "ground_state": {"method": "r²SCAN", "program": "dft", "energy_above_hull_meV_per_atom": 33, "magnetic_order": "none"}, "notes_on_the_results": {"notes": ["With so small a gap the electrons are smeared by 0.15 eV, as a metal's are, which can put some of them across it.", "The band gap in r²SCAN is too small for Born charges, so the LO–TO splitting is left out near Γ, and the top of each band of modes may be too low. So may the highest frequency, and any gap between the bands may be too wide or not be real.", "The zone's boundary is listed only where a wave doubles the cell. The softest mode there has 100% of its kinetic energy on Ag, and moves the atoms mostly along a. Ag moves furthest.", "The spectrum has no gap wider than 6 cm⁻¹."]}, "run_times": {"this_property": ["r²SCAN single point (5 atoms, 1,536 k-points): 30 s on 4 vCPUs (Intel Xeon).", "r²SCAN single point, 65 runs: from 9 s (5 atoms, 1,536 k-points) to 2.9 min (20 atoms, 384 k-points) on 16 vCPUs, summing to 72 min.", "phonopy, phonon spectrum and thermal properties from given force constants (5 atoms): 2 s on 4 vCPUs (Intel Xeon).", "phonopy, phonon density of states from given force constants (5 atoms): 1 s on 4 vCPUs (Intel Xeon).", "phonopy, phonon dispersion from given force constants (5 atoms): 1 s on 4 vCPUs (Intel Xeon).", "Together these used 19 vCPU-hours."]}}